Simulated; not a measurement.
{"formula": "TaRuS4", "space_group": "Amm2", "property": "plasma frequency and Fermi velocity", "method": {"name": "r²SCAN+rVV10", "program": "The DFT code and BoltzTraP2 26.3.1", "known_error": "In our tests on 28 metals, its plasma frequencies missed the measured ones by 13% in the median and were mostly too high, most of all in the magnets Fe and FeSn, at 1.7 and 2.6 times the measured."}, "notes": ["BoltzTraP2 interpolated the bands from 798 irreducible k-points. The sums over the Fermi surface are at 300 K, without spin–orbit coupling. The plasma frequency is Drude's, unscreened. All electrons are taken to have one mean free path λ, which isn't calculated. Correlations that make electrons heavier are left out."], "values": {"plasma_frequency_eV": 1.6, "rms_fermi_velocity_1e5_m_per_s": 2.35, "resistivity_times_mean_free_path_1e-16_ohm_m2": 48.7, "lowest_plasma_frequency_eV": 0.46, "highest_plasma_frequency_eV": 2.28, "resistivity_times_mean_free_path_along_best_axis_1e-16_ohm_m2": 26.2, "resistivity_times_mean_free_path_along_worst_axis_1e-16_ohm_m2": 357}, "structure": {"cell": {"a": 3.333, "b": 12.255, "c": 5.458}, "sites": [["Ru", "2a", 0, 0, 0], ["Ta", "2b", 0.5, 0, 0.4935], ["S", "4d", 0, 0.1277, 0.3281], ["S", "4e", 0.5, 0.1207, 0.8429]], "relaxed_in": "r²SCAN+rVV10", "starting_structure": "a calculated one from the Open Quantum Materials Database"}, "ground_state": {"method": "r²SCAN+rVV10", "program": "dft", "energy_above_hull_meV_per_atom": 97, "magnetic_order": "none"}, "notes_on_the_results": {"notes": ["The plasma frequency is 2.28 eV along a, 1.50 along c and 0.46 along b, with a root mean square of 1.60. On their own k-mesh, these sums have 0.33 states per eV and atom at the Fermi level.", "The resistivity times λ is 26.2 × 10⁻¹⁶ Ω m² along a, 48.3 along c and 357 along b, with a harmonic mean of 48.7.", "The remaining notes are on the crystal's structure and ground state.", "Another structure of this formula, one built by analogy with a form of TaRuTe₄, in space group Pmn2_1, lies 12 meV per atom below the crystal."]}, "run_times": {"this_property": ["r²SCAN+rVV10 single point with band energies (6 atoms, 384 k-points, bands at 120 k-points): 19 s on 4 vCPUs (AMD EPYC).", "r²SCAN+rVV10 single point with band energies, 4 runs (6 atoms, 384 k-points): from 12 s (bands at 320 k-points) to 13 s (bands at 798 k-points) on 16 vCPUs (AMD EPYC), summing to 50 s.", "BoltzTraP2, band interpolation and Boltzmann transport, 3 runs (6 atoms, 2 bands): from 2 s (120 irreducible k-points) to 5 s (798 irreducible k-points) on 4 vCPUs (AMD EPYC), summing to 10 s.", "Together these used 15 vCPU-minutes."]}}